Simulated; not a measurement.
{"what": "The least recoil energy that knocks N off a surface, as in sputtering and in the ion step of plasma atomic layer etching", "surface": "bare Cu(111), then modified (added N: 6 in the cell, or 9.1 per nm²)", "kick": "It's given to the N atom, along the outward normal.", "series": "Other records change the material, its ending, the modifier, its coverage, the kicked atoms or the angle.", "method": "Born–Oppenheimer molecular dynamics in plane-wave PAW DFT, with r²SCAN in VASP, a cutoff of 400 eV and no dipole correction. It has a shifted 2×2 mesh, Gaussian smearing of 0.2 eV, whose free energy it follows, and the PAW files Cu and N.", "search": "The kicked atoms are given one common velocity, and the rest start still, at 0 K. Velocity Verlet moves them on VASP's forces, with no thermostat and a time step that keeps each move under about 0.1 Å. As bonds stretch, the electrons are solved again from spin-polarised starts, and a lower state is taken. A trial near the threshold then goes back to about where that state became the lower. The energy that it still gains is added to the outward motion of the kicked atoms and their ligands. A trial ends once the leading atom has turned back, or has come clear, with whatever it carries, by 2.5 Å more than the covalent radii's sum and at least 4 Å, or by 0.8 Å less once it's over the whole slab and pulled by under 0.2 eV/Å. One that does neither in 1.6 ps or 700 steps, or that nears the slab's next image, counts as not leaving. One that is clear counts as leaving if it has energy to spare. That is its kinetic energy along the normal, less the binding that remains and the numerical drift of the total energy, of which a hot molecule, or one with atoms that weren't kicked, is charged only its rise's share. The binding comes from the slab and the fragment calculated apart, each neutral and as it stands. Kicks are tried until one that takes it off and one that doesn't lie within 6%. That assumes that a stronger kick never does less, which can fail where the atom runs into others or can take them with it. Where that seemed likely, a weaker kick was tried too.", "limits": "This is one site and one direction, and counts only the first flight. What leaves is taken to be neutral, and the electrons stay in their lowest state that was found. Their total spin is free to change, which a real flight may be too quick for, and would then cost more. There are no vibrations, which would spread the threshold, and no spin–orbit coupling, which would lower it for a heavy open-shell atom. It isn't the ion energy at which sputtering begins, since an ion passes on only part of its energy, and that has to be turned outwards.", "check_against_measurements": "Three thresholds in r²SCAN were checked against electron-beam damage. A threshold's largest part is the energy to free an atom, which was checked by 24 elements' cohesive energies, without zero-point or spin–orbit terms. In r²SCAN those are a mean of 0.36 eV (6%) off, and the differences between elements 0.51 eV (25%), of which 94% have the right sign. The three thresholds meet the marks that were set beforehand, but those differences miss theirs, of 20%, so a comparison between elemental solids is rough. Its bonds to other elements weren't checked.", "slab": "Cu₆₀N₆, over 66 Å². The slab was cut from the bulk crystal, with 5 atomic layers. The lowest 2 are held at the bulk's places. The modified layer is the lowest, in r²SCAN+rVV10 in our DFT code, of those that learned potentials proposed after 9,235 trial structures. A plasma leaves a layer that is less ordered, and often thicker. Its lattice is r²SCAN+rVV10's, from our DFT code. Its free atoms were relaxed in r²SCAN in VASP, to a largest force of 0.03 eV/Å.", "threshold_in_r²SCAN": {"eV": 5.6, "between_eV": [5.448, 5.748], "found": "as the middle of those two kicks, to within 2.7%", "the_N_leaves_just_above_it_as": "N", "ratio_to_the_frozen_removal_energy": 1.03}, "the_kicked_atoms": {"about": "In r²SCAN, before the kick. Bonds are judged by distance, up to 1.25 times the covalent radii's sum, but none is counted between a compound's cations, and only one for an H on a non-metal. Bader's charges scatter by about 0.1 e between like atoms.", "kicked_mass_Da": 14.0, "depth_of_the_N_under_the_highest_atom_Å": 0.0, "bonds_to_the_rest_Å": {"N–Cu": [1.78, 1.8, 1.8]}, "Bader_charges_e": {"the_kicked_N": -1.0, "mean_of_the_atoms_that_hold_it": {"Cu": 0.56}}}, "frozen_removal_energy": {"about": "The energy to take the kicked atoms far away with every atom frozen, theirs and the slab's, as single points on the r²SCAN structure. The slab and the free atoms are each neutral, and each the lowest that a few starting spins led to. The other methods start from r²SCAN's electronic states, and only rVV10 has long-range dispersion. Nothing relaxes, so it's more than a desorption energy.", "eV": {"r²SCAN": 5.43, "r²SCAN+rVV10": 5.52, "PBEsol": 6.24, "RPBE": 5.08}, "the_methods": "agree that it costs energy", "spread_eV": 1.17, "spread_%_of_r²SCAN's": 21.5, "moments_in_r²SCAN_μB": {"free N": 3, "the slab that is left": 0.0}}, "trials_in_r²SCAN": [{"kick_eV": 5.448, "outcome": "the N turned back", "after_fs": 122, "steps_calculated": 62, "highest_rise_Å": 2.34, "gained_by_changes_of_spin_state_eV": 0.08, "drift_of_the_total_energy_%_of_the_kick": 0.6}, {"kick_eV": 5.748, "outcome": "N leaves", "after_fs": 91, "steps_calculated": 52, "highest_rise_Å": 3.05, "binding_that_remains_eV": 0.05, "gained_by_changes_of_spin_state_eV": 0.08, "drift_of_the_total_energy_%_of_the_kick": 0.5}, {"kick_eV": 7.903, "outcome": "N leaves", "after_fs": 39, "steps_calculated": 42, "highest_rise_Å": 2.85, "kinetic_energy_along_the_normal_eV": 2.48, "binding_that_remains_eV": 0.07, "spare_eV": 2.37, "gained_by_changes_of_spin_state_eV": 0.08, "drift_of_the_total_energy_%_of_the_kick": 0.5}], "least_energy_of_a_particle_that_could_give_the_kick": {"about": "By the kinematics of one elastic head-on collision, from the r²SCAN threshold. They hold only for one direct hit from behind the atom, as by an electron that has crossed a thin foil, and aren't thresholds for a plasma's ions.", "an_ion_eV": {"He": 8.1, "Ne": 5.79, "Ar": 7.28, "Kr": 11.4, "Xe": 16.1}, "an_electron_keV": 34.6}, "tests_of_the_method": {"The frozen removal energy in r²SCAN on a shifted 4×4 mesh": {"eV": 5.47, "difference_eV": 0.04, "difference_%": 0.7}}, "structure": {"about": "In Å, with atoms counted from 0.", "cell": [[8.721, 0.0, 0.0], [-4.36, 7.553, 0.0], [0.0, 0.0, 25.1]], "symbols": ["Cu", "Cu", "Cu", "Cu", "Cu", "Cu", "Cu", "Cu", "Cu", "Cu", "Cu", "Cu", "Cu", "Cu", "Cu", "Cu", "Cu", "Cu", "Cu", "Cu", "Cu", "Cu", "Cu", "Cu", "Cu", "Cu", "Cu", "Cu", "Cu", "Cu", "Cu", "Cu", "Cu", "Cu", "Cu", "Cu", "Cu", "Cu", "Cu", "Cu", "Cu", "Cu", "Cu", "Cu", "Cu", "Cu", "Cu", "Cu", "Cu", "Cu", "Cu", "Cu", "Cu", "Cu", "Cu", "Cu", "Cu", "Cu", "Cu", "Cu", "N", "N", "N", "N", "N", "N"], "positions": [[-1.454, 2.518, 2.0], [-1.454, 5.035, 2.0], [-3.634, 6.294, 2.0], [0.727, 1.259, 2.0], [0.727, 3.776, 2.0], [2.907, 0.0, 2.0], [2.907, 2.518, 2.0], [2.907, 5.035, 2.0], [0.727, 6.294, 2.0], [5.087, 1.259, 2.0], [5.087, 3.776, 2.0], [7.267, 0.0, 2.0], [-0.727, 1.259, 4.056], [-0.727, 3.776, 4.056], [-2.907, 5.035, 4.056], [1.454, 0.0, 4.056], [1.454, 2.518, 4.056], [-0.727, 6.294, 4.056], [3.634, 1.259, 4.056], [3.634, 3.776, 4.056], [1.454, 5.035, 4.056], [5.814, 0.0, 4.056], [5.814, 2.518, 4.056], [3.634, 6.294, 4.056], [-0.01, -0.004, 6.118], [-0.008, 2.505, 6.097], [-2.192, 3.779, 6.156], [-2.177, 6.277, 6.095], [2.181, 1.247, 6.094], [-0.008, 5.03, 6.167], [4.358, -0.003, 6.096], [4.357, 2.508, 6.165], [2.171, 3.768, 6.098], [2.172, 6.278, 6.095], [6.54, 1.253, 6.095], [4.359, 5.013, 6.098], [-3.628, 6.257, 8.118], [0.691, 1.197, 8.166], [-1.464, 2.52, 8.152], [-1.464, 5.014, 8.285], [2.904, -0.07, 8.13], [0.725, 3.788, 8.18], [0.744, 6.229, 8.18], [5.062, 1.257, 8.184], [2.943, 2.452, 8.183], [2.946, 4.986, 8.138], [7.309, -0.009, 8.17], [5.093, 3.764, 8.282], [-6.151, 3.71, 10.351], [-0.734, -1.245, 12.531], [-2.412, 1.628, 10.342], [-3.616, 3.746, 11.079], [-3.564, 6.142, 10.544], [-1.051, 1.799, 12.438], [-1.459, 5.003, 11.078], [6.941, -1.332, 10.282], [1.401, 0.014, 12.518], [2.028, 0.872, 10.278], [-0.217, 2.906, 10.346], [4.2, -0.383, 10.353], [5.838, -0.01, 9.537], [1.425, 2.485, 9.528], [-0.723, -2.597, 11.211], [-0.247, 0.378, 13.145], [2.584, -0.673, 11.217], [-1.816, 3.13, 11.346]], "held_atoms": [0, 1, 2, 3, 4, 5, 6, 7, 8, 9, 10, 11, 12, 13, 14, 15, 16, 17, 18, 19, 20, 21, 22, 23], "kicked_atoms": [63], "direction_of_the_kick": [0, 0, 1], "moves_of_over_0.2_Å_by_the_end_of_the_trial_at_5.748_eV": {"Cu 49": [-0.02, 0.23, 0.13], "Cu 53": [0.24, -0.39, 0.13], "Cu 56": [-0.21, 0.14, 0.12], "N 63": [0.13, -0.31, 3.05]}}, "run_times": ["r²SCAN relaxation in VASP (66 atoms): 1,783 s on 32 vCPUs (AMD EPYC).", "single point in VASP (r²SCAN), 6 runs (65 to 66 atoms): 306 to 1,547 s each on 32 vCPUs (AMD EPYC, Intel Xeon).", "single points of a free atom or molecule in VASP, in several spin states (r²SCAN) (1 atoms): 18 s on 16 vCPUs (AMD EPYC).", "a leg of a r²SCAN trajectory in VASP, 9 runs (66 atoms): 3,284 to 8,805 s each on 32 vCPUs (AMD EPYC, Intel Xeon).", "single points in VASP (r²SCAN, r²SCAN+rVV10, PBEsol, RPBE), 2 runs (65 to 66 atoms): 443 to 471 s each on 32 vCPUs (AMD EPYC).", "single points of a free atom or molecule in VASP, in several spin states (r²SCAN, r²SCAN+rVV10, PBEsol, RPBE) (1 atoms): 28 s on 16 vCPUs (AMD EPYC).", "r²SCAN single point in VASP, with Bader's charges by critic2 (66 atoms): 332 s on 32 vCPUs (AMD EPYC)."]}